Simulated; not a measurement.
{"series": "Knocking Hf, kicked with all its shared ligands, off a rearranged form of fluorinated monoclinic HfO₂(-111), with F, along the normal, after a modification (O replaced by 2 F)", "what_changes": "the coverage, and with it the site", "about": "These values are gathered from the members' own records, and the series may have further members that aren't given here. A pair of members is compared in the methods that have both. The methods disagree on it if two put it in opposite orders, each by more than any stated margin, and it's otherwise too close to tell if one is within that margin. Signs are counted likewise. A percentage is null where the mean size is within the margin. Agreement between methods doesn't show that they're right.", "quantities": [{"quantity": "the least kick that takes it off, in eV", "methods_and_checks": ["Molecular dynamics in r²SCAN in VASP, on few k-points, with each threshold found to within 3%. Where surfaces are compared, each has one site, chosen for its few bonds to the host, and beside a foreign atom if any is. It needn't be the easiest site. A group's atoms all get the same velocity, and the threshold for a recoil of just one of them could be quite different. A sample was searched again in other functionals. Three thresholds in r²SCAN were checked against electron-beam damage. A threshold's largest part is the energy to free an atom, which was checked by 24 elements' cohesive energies, without zero-point or spin–orbit terms. In r²SCAN those are a mean of 0.36 eV (6%) off, and the differences between elements 0.51 eV (25%), of which 94% have the right sign. The three thresholds meet the marks that were set beforehand, and those differences miss theirs, of 20%. Neither check has a surface of this sort, so it's unchecked."], "members": [{"member": "1 in the cell, or 0.8 per nm²: HfF₅ from atom 99, with 7 bonds to F, Hf and O", "note": "HfF₄ leaves. Its own record lists doubts.", "r²SCAN": 10.1}, {"member": "2 in the cell, or 1.5 per nm²: HfF₅ from atom 101, with 8 bonds to F, Hf and O", "note": "HfF₄ leaves. After a weaker kick it comes back while moving fast sideways, and might then bounce off. Its own record lists doubts.", "r²SCAN": 13.3}, {"member": "6 in the cell, or 4.6 per nm²: HfF₄ from atom 91, with 4 bonds to F and Hf", "note": "Its own record lists doubts.", "r²SCAN": 4.23}]}, {"quantity": "the frozen removal energy, in eV", "methods_and_checks": ["In VASP, on few k-points. The energy to take the kicked atoms far away with every atom frozen, theirs and the slab's, as single points on the r²SCAN structure. The slab and the free atoms are each neutral, and each the lowest that a few starting spins led to. The other methods start from r²SCAN's electronic states, and only rVV10 has long-range dispersion. Nothing relaxes, so it's more than a desorption energy. It can't be measured."], "members": [{"member": "1 in the cell, or 0.8 per nm²: HfF₅ from atom 99, with 7 bonds to F, Hf and O", "note": "Its own record lists doubts.", "r²SCAN": 16.32, "r²SCAN+rVV10": 16.94, "PBEsol": 15.19, "RPBE": 12.77, "HSE06": 16.27}, {"member": "2 in the cell, or 1.5 per nm²: HfF₅ from atom 101, with 8 bonds to F, Hf and O", "note": "Its own record lists doubts.", "r²SCAN": 15.29, "r²SCAN+rVV10": 15.94, "PBEsol": 14.26, "RPBE": 11.76, "HSE06": 15.22}, {"member": "6 in the cell, or 4.6 per nm²: HfF₄ from atom 91, with 4 bonds to F and Hf", "note": "Its own record lists doubts.", "r²SCAN": 5.86, "r²SCAN+rVV10": 6.23, "PBEsol": 5.39, "RPBE": 3.96, "HSE06": 5.45}], "agreement": {"margin": 0.1, "all methods": {"on_each_member's_sign": {"agree": 3, "disagree": 0}, "on_each_pair's_order": {"agree": 3, "disagree": 0}}, "r²SCAN+rVV10 against r²SCAN": {"on_each_member's_sign": {"agree": 3, "disagree": 0}, "on_each_pair's_order": {"agree": 3, "disagree": 0}, "mean_difference": 0.547, "mean_absolute_difference_as_percent_of_the_mean_size": 4.4, "mean_absolute_difference_in_changes_between_members_as_percent_of_their_mean_size": 2.7}, "PBEsol against r²SCAN": {"on_each_member's_sign": {"agree": 3, "disagree": 0}, "on_each_pair's_order": {"agree": 3, "disagree": 0}, "mean_difference": -0.877, "mean_absolute_difference_as_percent_of_the_mean_size": 7.0, "mean_absolute_difference_in_changes_between_members_as_percent_of_their_mean_size": 6.3}, "RPBE against r²SCAN": {"on_each_member's_sign": {"agree": 3, "disagree": 0}, "on_each_pair's_order": {"agree": 3, "disagree": 0}, "mean_difference": -2.99, "mean_absolute_difference_as_percent_of_the_mean_size": 24.0, "mean_absolute_difference_in_changes_between_members_as_percent_of_their_mean_size": 15.8}, "HSE06 against r²SCAN": {"on_each_member's_sign": {"agree": 3, "disagree": 0}, "on_each_pair's_order": {"agree": 3, "disagree": 0}, "mean_difference": -0.177, "mean_absolute_difference_as_percent_of_the_mean_size": 1.4, "mean_absolute_difference_in_changes_between_members_as_percent_of_their_mean_size": 3.4}}}]}